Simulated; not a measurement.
{"formula": "CrRh", "space_group": "Pmma", "property": "relaxed structure and formation energy", "method": {"name": "r²SCAN", "program": "dft", "known_error": "On magnetic metals in our tests, it missed measured formation enthalpies by 0.08 eV per atom and volumes by 2% on average. Its competing phases and elements may have used any of our builds. Put on one zero, their energies agreed within 0.13 meV per atom in nine of ten, but about one magnetic run in fifty ended in another state."}, "notes": ["A learned potential took the relaxation's first steps, and DFT finished it. No distortion of lower symmetry was looked for, except any that an order of spins or orbitals brings, so the crystal may be unstable against one.", "In our tests the cohesive energies of 22 transition metals missed by 0.4 eV per atom on average, and a compound carries its elements' errors in proportion.", "The states at the Fermi level are averaged over about 0.1 eV.", "The formation energy is relative to antiferromagnetic bcc Cr and fcc Rh.", "r²SCAN puts the magnetic metals Cr, Fe and Co too low in energy beside many of their compounds, so one that has been made can seem unstable, most of all where that element is among its competing phases. In our tests, the formation energies of CoSb, Co₂P, Zr₂Co, HfCo₂, FeGe, FeSi and Cr₃Si lay about 0.1 to 0.2 eV per atom above measured ones, but those of Pt's alloys with Cr or Fe (CrPt₃, FePt, FePt₃ and Fe₃Pt) lay about as far below.", "r²SCAN can give a metal moments that are too large, or that the real one lacks, and can choose the wrong order.", "r²SCAN's large moments on Cr made several metals' volumes over 5% too large in our tests."], "caution": "Some of these results are doubtful; see the notes after them.", "structure": {"cell": {"a": 4.297, "b": 2.736, "c": 4.591}, "sites": [["Cr", "2e", 0.25, 0, 0.1794], ["Rh", "2f", 0.25, 0.5, 0.6856]], "relaxed_in": "r²SCAN", "before_relaxation": {"source": "a calculated one from the Alexandria database", "space_group": "Pmma", "cell": {"a": 4.196, "b": 2.669, "c": 4.615}, "sites": [["Cr", "2e", 0.25, 0, 0.1619], ["Rh", "2f", 0.25, 0.5, 0.683]]}}, "values": {"formation_energy_eV_per_atom": -0.159, "energy_above_hull_meV_per_atom": 0, "cohesive_energy_eV_per_atom": 4.62, "band_gap_eV": 0.0, "states_at_fermi_level_per_eV_per_atom": 0.85, "unenhanced_sommerfeld_coefficient_mJ_per_K2_per_mol_of_atoms": 2.0, "density_g_per_cm3": 9.53, "volume_Å3_per_atom": 13.49, "magnetic_order": "antiferromagnetic", "kind_of_order_is_decided_in_this_method": true, "net_moment_μB_per_formula_unit": 0.0, "dimensions_of_bonding": 3, "is_polar": false, "nearest_neighbours_Å": {"Cr–Rh": 2.62}, "neighbours": {"Cr": "8 Rh (4 at 2.62, 2 at 2.65 and 2 at 2.70 Å) and 4 Cr (2 at 2.71 and 2 at 2.74 Å) [anticuboctahedron]", "Rh": "8 Cr (4 at 2.62, 2 at 2.65 and 2 at 2.70 Å) and 4 Rh at 2.74 Å [anticuboctahedron]"}, "lowest_mixture_of_other_formulas": [{"formula": "Cr3Rh5", "space_group": "Amm2", "share_of_atoms": 0.8, "formation_energy_eV_per_atom": -0.152, "structure_is_by_analogy": true}, {"formula": "Cr", "share_of_atoms": 0.2}], "energy_above_that_mixture_meV_per_atom": -38}, "notes_on_the_results": {"notes": ["The hull is built from a list of measured and predicted phases of these elements, in the same method. Most of those were relaxed by a learned potential and then loosely by DFT, which in a few left the potential's cell as it was. Where a further search of such a phase's structure and magnetic order ended lower and lowers the hull, that result counts.", "Another structure of this formula, one built by analogy with a form of VRh, in space group P4/mmm, lies 9 meV per atom above the crystal.", "The relaxed crystal is itself among the listed phases, one built by analogy with a form of MoRh.", "In its magnetic order, a distortion strains the crystal by up to 0.7% and shifts atoms by up to 0.04 Å, which is averaged out in the structure that is given."]}, "run_times": {"relaxation_and_ground_state": ["The learned potential PET-OMat, first guess at the structure, which DFT may not use (4 atoms): 7 s on 4 vCPUs (AMD EPYC).", "r²SCAN single point, 29 runs: from 5 s (4 atoms, 168 k-points, spin-polarised) to 27 s (8 atoms, 420 k-points, spin-polarised, light settings) on 4 vCPUs (AMD EPYC), summing to 6.3 min.", "r²SCAN single point, 9 runs (spin-polarised): from 9 s (8 atoms, 8×8×8 k-mesh, light settings) to 35 s (8 atoms, 2,048 k-points) on 16 vCPUs (AMD EPYC), summing to 2.2 min.", "r²SCAN relaxation, 2 runs (4 atoms, 672 k-points, spin-polarised, 6 steps): 27 to 28 s each on 4 vCPUs (AMD EPYC).", "r²SCAN relaxation, 14 runs: from 11 s (8 atoms, 330 k-points, spin-polarised, 7 steps) to 40 s (16 atoms, 189 k-points, spin-polarised, 7 steps) on 16 vCPUs (AMD EPYC), summing to 4.4 min.", "r²SCAN single point, 3 runs (4 atoms, spin-polarised, light settings): from 23 s (768 k-points) to 25 s (720 k-points) on 4 vCPUs (AMD EPYC), summing to 72 s.", "r²SCAN single point with band energies (8 atoms, 2,048 k-points, bands at 531 k-points, spin-polarised): 44 s on 16 vCPUs (AMD EPYC).", "Together these used 2.5 vCPU-hours."]}}